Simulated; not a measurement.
{"formula": "K2LiPuBr6", "space_group": "P2_1/c", "property": "effective masses", "method": {"name": "r²SCAN+rVV10 without spin–orbit coupling or phonons, as the bare bands' conductivity masses, averaged over each edge's carriers at 300 K", "program": "The DFT code and BoltzTraP2 26.3.1"}, "notes": ["A carrier's mass is the harmonic mean over directions.", "The distance to the next band is the least at one k-point, among the states within 0.1 eV of the edge.", "A density-of-states mass is that of one band with both spins which would hold as many carriers.", "The moments are held in their order, which a real crystal may have lost at 300 K. Another order, even of nearly the same energy, can halve or double a heavy mass.", "Values are capped at 50 mₑ. A heavier mass is only rough, and the interpolation's noise can make it far too light.", "In reality an actinide's 5f bands are much changed by spin–orbit coupling and by correlation, which are left out, so the figures for any edge that is made of them are only a rough guide.", "Coordinates of k are in the reciprocal axes of the conventional cell.", "The remaining notes are on the crystal's structure and ground state.", "A partly filled 5f shell has several states in r²SCAN, and a calculation can end in one that is up to 0.1 eV per atom above the lowest, with another gap and another ranking of the magnetic orders.", "r²SCAN puts the filled 5f levels of plutonium too high and the empty ones too low, so the real gap may be much wider than r²SCAN's, as it was by 1.5 to 2 eV in our tests of three dioxides.", "With spin–orbit coupling a gap in r²SCAN+rVV10 is usually too narrow, so it needn't be nearer the real one than the gap without.", "r²SCAN+rVV10 can choose the wrong magnetic order, or give one to a crystal that really has none."], "caution": "Some of these results are doubtful; see the notes after them.", "structure": {"cell": {"a": 7.352, "b": 7.883, "c": 12.931, "beta": 123.98}, "sites": [["K", "4e", 0.2176, 0.0827, 0.7479], ["Li", "2a", 0, 0, 0], ["Pu", "2d", 0.5, 0, 0.5], ["Br", "4e", 0.1319, 0.1979, 0.4486], ["Br", "4e", 0.2606, 0.691, 0.4517], ["Br", "4e", 0.3411, 0.021, 0.2409]], "relaxed_in": "r²SCAN+rVV10", "starting_structure": "a calculated one from the Alexandria database"}, "values": {"electron_mass_mₑ": 48, "electron_masses_by_direction_mₑ": {"along b": 25, "at 20° from the normal to the bc plane": "over 50", "along [10−1]": "over 50"}, "electron_density_of_states_mass_mₑ": 17, "effective_density_of_conduction_states_at_300_K_per_cm3": 1.7e+21, "conduction_bottom_at": "zone-boundary point k = (0.5, 0.5, −0.5)", "distance_to_the_next_conduction_band_of_its_spin_eV": 0.0, "distance_to_the_conduction_bottom_of_the_other_spin_eV": 1.67, "hole_mass_mₑ": "over 50", "hole_masses_by_direction_mₑ": {"at 6° from c": "over 50", "along b": "over 50", "at 6° from the normal to the bc plane": "over 50"}, "hole_density_of_states_mass_mₑ": 24, "effective_density_of_valence_states_at_300_K_per_cm3": 3e+21, "valence_top_at": "zone-boundary point k = (0.5, 0, 0)", "distance_to_the_next_valence_band_of_its_spin_eV": 0.0, "distance_to_the_valence_top_of_the_other_spin_eV": 1.83}, "ground_state": {"method": "r²SCAN+rVV10", "program": "dft", "energy_above_hull_meV_per_atom": 32, "magnetic_order": "ferromagnetic", "kind_of_order_is_decided_in_this_method": false}, "notes_on_the_results": {"notes": ["Electrons, whose edge lies at the zone-boundary point k = (0.5, 0.5, −0.5): 25.4 mₑ along b, 51 at 20° from the normal to the bc plane and 260 along [10−1], with a harmonic mean of 47.6. Their density-of-states mass, that of one band with both spins which would hold as many carriers as all their valleys do, is 16.8 mₑ. Two bands of one spin meet at the edge, to within 5 meV. The other spin's edge lies about 1.67 eV higher.", "The valence band comes within 0.02 eV of its top at the zone-boundary point k = (0.5, 0.5, −0.5) too.", "Holes, whose edge lies at the zone-boundary point k = (0.5, 0, 0): 11000 mₑ at 6° from c, 19000 along b and 34000 at 6° from the normal to the bc plane, with a harmonic mean of 18000. Their band comes within 0.02 eV of that edge at the zone-boundary point k = (0.5, 0.5, −0.5), where the gap counts as direct. Their density-of-states mass, that of one band with both spins which would hold as many carriers as all their valleys do, is 24.1 mₑ. Two bands of one spin meet at the edge, to within 5 meV. The other spin's edge lies about 1.83 eV lower.", "HSE06 puts the conduction bottom at zone-boundary point k = (0.5, 0, 0), so the electrons' masses may differ from these.", "HSE06 puts the valence top at Γ, so the holes' masses may differ from these.", "The gap of these bands, 1.09 eV, is well under HSE06's, 3.44, so their edges may be other states than the real ones, or have other shapes.", "A check of the slopes at some points suggests that the interpolation makes the electrons about 12% too heavy.", "The remaining notes are on the crystal's structure and ground state.", "The ground state's moments on plutonium are the spins alone, without the orbital moments that spin–orbit coupling brings. The real moments on plutonium, and their order, may be quite different, or they may vanish.", "The magnetic order is undecided, since the lowest states are too close to rank with confidence. The spins lie 7.4 Å or more apart and hardly couple, so they would be paramagnetic at all but the lowest temperatures."], "on_the_method": {"known_error": "We have no test on magnets or on bands as narrow as its electrons' and holes', whose masses depend strongly on the functional, and whose real carriers often hop as small polarons."}}, "run_times": {"this_property": ["r²SCAN+rVV10 single point with band energies, 5 runs (20 atoms, 64 k-points, spin-polarised): from 9.2 min (bands at 1 k-point) to 12 min (bands at 320 k-points) on 16 vCPUs (Intel Xeon), summing to 51 min.", "BoltzTraP2, band interpolation and Boltzmann transport (20 atoms, 11 bands, 90 irreducible k-points): 5 s on 4 vCPUs (Intel Xeon).", "Together these used 14 vCPU-hours."]}}